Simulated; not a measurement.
{"what": "The least recoil energy that knocks H off a surface, as in sputtering and in the ion step of plasma atomic layer etching", "surface": "AlN(10-10), with one OH on each top Al and one H on each top N", "kick": "It's given to the H atom, along the outward normal.", "series": "Other records change the material, its ending, the modifier, its coverage, the kicked atoms or the angle.", "method": "Born–Oppenheimer molecular dynamics in plane-wave PAW DFT, with r²SCAN in VASP, a cutoff of 400 eV and no dipole correction. It has Γ alone, Gaussian smearing of 0.08 eV, whose free energy it follows, and the PAW files Al, H, N and O.", "search": "The kicked atoms are given one common velocity, and the rest start still, at 0 K. Velocity Verlet moves them on VASP's forces, with no thermostat and a time step that keeps each move under about 0.1 Å. As bonds stretch, the electrons are solved again from spin-polarised starts, and a lower state is taken. A trial near the threshold then goes back to about where that state became the lower. The energy that it still gains is added to the outward motion of the kicked atoms and their ligands. A trial ends once the leading atom has turned back, or has come clear, with whatever it carries, by 2.5 Å more than the covalent radii's sum and at least 4 Å, or by 0.8 Å less once it's over the whole slab and pulled by under 0.2 eV/Å. One that does neither in 1.6 ps or 700 steps, or that nears the slab's next image, counts as not leaving. One that is clear counts as leaving if it has energy to spare. That is its kinetic energy along the normal, less the binding that remains and the numerical drift of the total energy, of which a hot molecule, or one with atoms that weren't kicked, is charged only its rise's share. The binding comes from the slab and the fragment calculated apart, each neutral and as it stands. Kicks are tried until one that takes it off and one that doesn't lie within 6%. That assumes that a stronger kick never does less, which can fail where the atom runs into others or can take them with it. Where that seemed likely, a weaker kick was tried too.", "limits": "This is one site and one direction, and counts only the first flight. What leaves is taken to be neutral, and the electrons stay in their lowest state that was found. Their total spin is free to change, which a real flight may be too quick for, and would then cost more. There are no vibrations, which would spread the threshold, and no spin–orbit coupling, which would lower it for a heavy open-shell atom. It isn't the ion energy at which sputtering begins, since an ion passes on only part of its energy, and that has to be turned outwards.", "check_against_measurements": "Three thresholds in r²SCAN were checked against electron-beam damage. A threshold's largest part is the energy to free an atom, which was checked by 24 elements' cohesive energies, without zero-point or spin–orbit terms. In r²SCAN those are a mean of 0.36 eV (6%) off, and the differences between elements 0.51 eV (25%), of which 94% have the right sign. The three thresholds meet the marks that were set beforehand, and those differences miss theirs, of 20%. Neither check has a surface of this sort, so it's unchecked.", "slab": "Al₄₈H₂₄N₄₈O₁₂, over 93 Å². The slab was cut from the bulk crystal, with 4 bilayers and the same ending on its back. That and the lowest 2 bilayers are held. The best arrangements from annealing with the learned potential PET-MAD-S were at most 0.01 eV lower in DFT. A search found a rearranged form of the unmodified surface that r²SCAN+rVV10 puts 1.34 eV a cell lower, which wasn't used. Its lattice is r²SCAN+rVV10's, from our DFT code. Its free atoms were relaxed in r²SCAN in VASP, to a largest force of 0.03 eV/Å.", "threshold_in_r²SCAN": {"eV": 6.25, "between_eV": [6.084, 6.419], "found": "as the middle of those two kicks, to within 2.7%", "the_H_leaves_just_above_it_as": "H", "ratio_to_the_frozen_removal_energy": 1.13}, "the_kicked_atoms": {"about": "In r²SCAN, before the kick. Bonds are judged by distance, up to 1.25 times the covalent radii's sum, but none is counted between a compound's cations, and only one for an H on a non-metal. Bader's charges scatter by about 0.1 e between like atoms.", "kicked_mass_Da": 1.0, "depth_of_the_H_under_the_highest_atom_Å": 0.0, "bonds_to_the_rest_Å": {"H–O": [0.97]}, "Bader_charges_e": {"the_kicked_H": 0.69, "mean_of_the_atoms_that_hold_it": {"O": -1.51}}, "the_slab's_gap_on_these_k_points_eV": 5.14}, "frozen_removal_energy": {"about": "The energy to take the kicked atoms far away with every atom frozen, theirs and the slab's, as single points on the r²SCAN structure. The slab and the free atoms are each neutral, and each the lowest that a few starting spins led to. The other methods start from r²SCAN's electronic states, and only rVV10 has long-range dispersion. Nothing relaxes, so it's more than a desorption energy.", "eV": {"r²SCAN": 5.51, "r²SCAN+rVV10": 5.54, "PBEsol": 5.81, "RPBE": 5.34, "HSE06": 5.52}, "the_methods": "agree that it costs energy", "spread_eV": 0.48, "spread_%_of_r²SCAN's": 8.7, "moments_in_r²SCAN_μB": {"free H": 1, "the slab that is left": 1.0}}, "trials_in_r²SCAN": [{"kick_eV": 6.084, "outcome": "the H turned back", "after_fs": 14, "steps_calculated": 32, "highest_rise_Å": 1.5, "gained_by_changes_of_spin_state_eV": 0.02, "drift_of_the_total_energy_%_of_the_kick": 0.5}, {"kick_eV": 6.419, "outcome": "H leaves", "after_fs": 38, "steps_calculated": 66, "highest_rise_Å": 3.39, "kinetic_energy_along_the_normal_eV": 0.17, "binding_that_remains_eV": 0.01, "spare_eV": 0.14, "gained_by_changes_of_spin_state_eV": 0.04, "drift_of_the_total_energy_%_of_the_kick": 0.2}, {"kick_eV": 8.015, "outcome": "H leaves", "after_fs": 12, "steps_calculated": 38, "highest_rise_Å": 2.78, "kinetic_energy_along_the_normal_eV": 2.05, "binding_that_remains_eV": 0.01, "spare_eV": 2.02, "gained_by_changes_of_spin_state_eV": 0.02, "drift_of_the_total_energy_%_of_the_kick": 0.3}], "the_slowest_flight_that_left": {"about": "In r²SCAN, after the kick of 6.419 eV. The rise, the kinetic energy and the pull are along the normal, for the centre of mass of the kicked atoms with any ligands that hung on them, less any that have broken away. Their moment is that within the PAW spheres, which hold only part of it.", "columns": ["fs", "rise_Å", "kinetic_energy_eV", "the_cell's_potential_energy_eV", "pull_back_eV_per_Å", "moment_μB"], "rows": [[1.61, 0.53, 4.59, 1.74, 5.51, 0.0], [3.69, 1.03, 1.84, 4.09, 5.07, 0.0], [7.36, 1.51, 0.44, 5.25, 1.44, 0.31], [15.4, 2.05, 0.19, 5.6, -0.03, 0.38], [23.04, 2.5, 0.18, 5.62, 0.03, 0.38], [32.24, 3.04, 0.17, 5.58, 0.02, 0.38]], "hardest_pull_eV_per_Å": 5.68, "at_a_rise_of_Å": 0.71, "as_H_comes_clear": {"angle_from_the_normal_deg": 61, "kinetic_energy_of_its_sideways_motion_eV": 0.54, "kinetic_energy_of_the_slab_eV": 0.1, "largest_move_of_an_atom_of_the_slab_Å": 0.35}}, "least_energy_of_a_particle_that_could_give_the_kick": {"about": "By the kinematics of one elastic head-on collision, from the r²SCAN threshold. They hold only for one direct hit from behind the atom, as by an electron that has crossed a thin foil, and aren't thresholds for a plasma's ions.", "an_ion_eV": {"He": 9.73, "Ne": 34.5, "Ar": 65.1, "Kr": 133.0, "Xe": 207.0}, "an_electron_keV": 2.87}, "tests_of_the_method": {"The frozen removal energy in r²SCAN on a shifted 2×2 mesh": {"eV": 5.51, "difference_eV": 0.0, "difference_%": 0.0}}, "structure": {"about": "In Å, with atoms counted from 0.", "cell": [[10.556, 0.0, 0.0], [-4.685, 8.773, 0.0], [0.0, 0.0, 27.3]], "symbols": ["Al", "Al", "Al", "Al", "Al", "Al", "N", "N", "N", "N", "N", "N", "Al", "Al", "Al", "Al", "Al", "Al", "N", "N", "N", "N", "N", "N", "Al", "Al", "Al", "Al", "Al", "Al", "N", "N", "N", "N", "N", "N", "Al", "Al", "Al", "Al", "Al", "Al", "N", "N", "N", "N", "N", "N", "Al", "Al", "Al", "Al", "Al", "Al", "N", "N", "N", "N", "N", "N", "Al", "Al", "Al", "Al", "Al", "Al", "N", "N", "N", "N", "N", "N", "Al", "Al", "Al", "Al", "Al", "Al", "N", "N", "N", "N", "N", "N", "Al", "Al", "Al", "Al", "Al", "Al", "N", "N", "N", "N", "N", "N", "O", "H", "O", "H", "O", "H", "O", "H", "O", "H", "O", "H", "H", "H", "H", "H", "H", "H", "O", "H", "O", "H", "O", "H", "O", "H", "O", "H", "O", "H", "H", "H", "H", "H", "H", "H"], "positions": [[4.12, 2.172, 4.15], [1.777, 6.558, 4.15], [6.857, 3.634, 4.15], [4.515, 8.02, 4.15], [-0.961, 5.096, 4.15], [1.382, 0.71, 4.15], [3.225, 3.842, 4.241], [0.882, 8.228, 4.241], [5.963, 5.304, 4.241], [8.305, 0.917, 4.241], [-1.856, 6.766, 4.241], [0.487, 2.38, 4.241], [4.293, 5.137, 5.088], [6.636, 0.75, 5.088], [-3.525, 6.599, 5.088], [-1.182, 2.212, 5.088], [-0.787, 8.061, 5.088], [1.556, 3.675, 5.088], [3.409, 6.792, 5.072], [5.751, 2.406, 5.072], [6.147, 8.254, 5.072], [8.489, 3.868, 5.072], [3.014, 0.944, 5.072], [0.671, 5.33, 5.072], [5.475, 2.924, 6.861], [3.133, 7.31, 6.861], [-2.343, 4.386, 6.861], [0.0, -0.001, 6.861], [0.395, 5.848, 6.861], [2.738, 1.462, 6.861], [4.582, 4.599, 6.868], [6.924, 0.212, 6.868], [-3.237, 6.061, 6.868], [-0.894, 1.675, 6.868], [-0.499, 7.523, 6.868], [1.844, 3.137, 6.868], [5.673, 5.849, 7.768], [8.015, 1.463, 7.768], [-2.145, 7.311, 7.768], [0.197, 2.925, 7.768], [5.278, 0.0, 7.768], [2.935, 4.387, 7.768], [4.778, 7.523, 7.762], [7.121, 3.137, 7.762], [1.645, 0.212, 7.762], [-0.697, 4.599, 7.762], [4.383, 1.674, 7.762], [2.041, 6.061, 7.762], [6.843, 3.656, 9.552], [4.501, 8.042, 9.552], [-0.974, 5.118, 9.552], [1.368, 0.731, 9.552], [1.763, 6.58, 9.552], [4.106, 2.194, 9.552], [5.95, 5.33, 9.558], [8.292, 0.943, 9.558], [-1.868, 6.792, 9.558], [0.475, 2.406, 9.558], [0.87, 8.254, 9.558], [3.212, 3.868, 9.558], [-3.514, 6.579, 10.459], [-1.171, 2.193, 10.459], [-0.776, 8.042, 10.459], [1.567, 3.655, 10.459], [6.646, 0.731, 10.459], [4.304, 5.118, 10.459], [6.147, 8.254, 10.452], [-2.066, 3.867, 10.452], [3.014, 0.943, 10.452], [0.672, 5.329, 10.452], [5.752, 2.405, 10.452], [3.409, 6.792, 10.452], [-2.354, 4.406, 12.232], [-0.011, 0.02, 12.232], [0.384, 5.869, 12.231], [2.727, 1.482, 12.232], [3.122, 7.331, 12.231], [5.465, 2.944, 12.232], [-3.238, 6.062, 12.247], [-0.895, 1.675, 12.247], [-0.5, 7.524, 12.247], [1.843, 3.137, 12.247], [6.923, 0.213, 12.247], [4.58, 4.599, 12.247], [-2.137, 7.288, 13.168], [0.206, 2.902, 13.168], [0.601, 8.75, 13.168], [2.944, 4.364, 13.168], [8.024, 1.439, 13.168], [5.681, 5.826, 13.168], [1.66, 0.187, 13.078], [-0.683, 4.573, 13.078], [4.397, 1.649, 13.079], [2.055, 6.036, 13.077], [7.135, 3.111, 13.078], [4.792, 7.498, 13.077], [-1.941, 6.727, 14.798], [-1.23, 7.125, 15.319], [0.4, 2.341, 14.798], [1.109, 2.739, 15.321], [0.794, 8.186, 14.797], [1.501, 8.582, 15.324], [3.135, 3.802, 14.797], [3.84, 4.203, 15.324], [8.219, 0.877, 14.797], [8.927, 1.275, 15.321], [5.873, 5.266, 14.798], [6.58, 5.664, 15.322], [1.459, 0.533, 14.027], [-0.882, 4.92, 14.027], [4.197, 1.997, 14.027], [1.854, 6.383, 14.026], [6.935, 3.459, 14.027], [4.592, 7.845, 14.026], [4.482, 1.697, 2.521], [3.759, 1.331, 2.0], [2.139, 6.083, 2.521], [1.415, 5.717, 2.001], [7.219, 3.159, 2.521], [6.495, 2.793, 2.001], [4.877, 7.546, 2.521], [4.154, 7.18, 2.0], [-0.599, 4.622, 2.521], [-1.322, 4.256, 2.0], [1.744, 0.235, 2.521], [-3.665, 8.642, 2.001], [3.048, 4.2, 3.295], [0.706, 8.587, 3.295], [5.787, 5.662, 3.295], [8.129, 1.276, 3.295], [-2.032, 7.125, 3.295], [0.311, 2.738, 3.295]], "held_atoms": [0, 1, 2, 3, 4, 5, 6, 7, 8, 9, 10, 11, 12, 13, 14, 15, 16, 17, 18, 19, 20, 21, 22, 23, 24, 25, 26, 27, 28, 29, 30, 31, 32, 33, 34, 35, 36, 37, 38, 39, 40, 41, 42, 43, 44, 45, 46, 47, 114, 115, 116, 117, 118, 119, 120, 121, 122, 123, 124, 125, 126, 127, 128, 129, 130, 131], "kicked_atoms": [97], "direction_of_the_kick": [0, 0, 1], "moves_of_over_0.2_Å_by_the_end_of_the_trial_at_6.419_eV": {"H 97": [-3.53, -1.13, 3.39], "H 107": [-0.26, 0.03, 0.23]}}, "run_times": ["r²SCAN relaxation in VASP (132 atoms): 186 s on 32 vCPUs (AMD EPYC).", "single point in VASP (r²SCAN), 6 runs (131 to 132 atoms): 58 to 317 s each on 32 vCPUs (AMD EPYC).", "single points of a free atom or molecule in VASP, in several spin states (r²SCAN) (1 atoms): 19 s on 16 vCPUs (Intel Xeon).", "a leg of a r²SCAN trajectory in VASP, 4 runs (132 atoms): 956 to 4,903 s each on 32 vCPUs (AMD EPYC).", "single points in VASP (r²SCAN, r²SCAN+rVV10, PBEsol, RPBE), 2 runs (131 to 132 atoms): 137 to 198 s each on 32 vCPUs (AMD EPYC, Intel Xeon).", "single points of a free atom or molecule in VASP, in several spin states (r²SCAN, r²SCAN+rVV10, PBEsol, RPBE) (1 atoms): 44 s on 16 vCPUs (Intel Xeon).", "r²SCAN single point in VASP, with Bader's charges by critic2 (132 atoms): 99 s on 32 vCPUs (Intel Xeon).", "single points in VASP (r²SCAN, HSE06), 2 runs (131 to 132 atoms): 372 to 688 s each on 32 vCPUs (AMD EPYC, Intel Xeon).", "single points of a free atom or molecule in VASP, in several spin states (r²SCAN, HSE06) (1 atoms): 64 s on 16 vCPUs (AMD EPYC)."]}